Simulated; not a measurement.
{"conductor": "Ni (fcc)", "space_group": "Fm-3m (225)", "shape": "a free-standing (110) film", "atoms_in_the_bare_cut's_repeat": "Ni4", "nominal_thickness_nm_at_PBEsol's_lattice": 0.49, "series": ["The (110) films of Ni (fcc)"], "about": "The ballistic conductance counts the channels that are open along the current, with the atoms at rest. It's the most that this perfect periodic structure could pass, with ideal contacts, and isn't a resistivity: a real line conducts far less once it's longer than a mean free path, and roughness can scatter its surface's states most.", "method": "Plane-wave PAW DFT in VASP, in PBEsol, r²SCAN and RPBE, at 450 eV, with the datasets Ni, about 15 Å of vacuum and no dipole correction. The structure is PBEsol's, and in r²SCAN and RPBE it's scaled evenly to that method's own bulk volume, without being relaxed again. The self-consistent run, which gives the work function, has a Gaussian smearing of 0.06 eV, and k-points that span 60 Å or more. In its fixed potential we took the bands and their slopes at 2215 k-points in PBEsol, on a mesh that is 3 times as fine near the Fermi level. Our own script then continued each level linearly across its cell of that mesh, found the chemical potential at 300 K, and averaged the number of open channels over the electrons' energies. The bulk's values are calculated likewise, along the same direction. The nominal thickness is that of a layer that holds the conductor's atoms at the bulk's mean volume for an atom. The excess energy is at 0 K, over as much of the bulk crystal as its atoms make. 1 fΩ m² is 10⁻¹⁵ Ω m², and one quantum is 77.5 µS.", "structure_found_by": "It's a flat cut through the crystal. It keeps PBEsol's bulk lattice along its plane, in the shortest repeat. PBEsol relaxed all its atoms, both as cut and from a shaken start with no symmetry. The shaken one ended no lower, to within 4 meV, so PBEsol then relaxed the other. Longer repeats and other packings weren't searched, so it needn't be the lowest form, and a real film might reconstruct or break up. PBEsol's relaxation has 0.1 eV of smearing, and k-points that span 40 Å or more. With those it also tried a start with parallel moments and one with mixed signs. As in the bulk, it was relaxed with moments, and the lowest state was kept. The other methods start from its moments. Each method's final run also started from larger moments, whose state is taken, with no further relaxation, if it's over 3 meV lower. Another magnetic order may be lower still.", "tests": "Our sums gave free electrons' exact conductance within 1% in one, two and three dimensions, but they can miscount at a node or a small gap, usually upwards, unless the mesh there is very fine. Several metals' bulk conductances are within about 1% of those that a second code, our DFT code, gave by another method, and CoSi's and CuAl2's within 3%. A finer mesh moved most tested bulks' by at most about 1%. In seven films, of Cu, Ru, Mo, NiAl, MoP, CoSi and NbAs, a cutoff of 600 eV, 5 Å more vacuum, denser k-points or a finer mesh for the bands moved r²SCAN's conductance by at most 1.1%, its excess energy by 0.4% and its work function by 0.03 eV (0.7%). ", "lab_check": "The conductance hasn't been checked against measurements. The work functions missed our check, on 24 clean faces of ten elements, in films of 1.5 nm or more, against Derry, Kern and Worth's recommended values (as arXiv:1902.07811 quotes them). On average r²SCAN's were 0.28 eV (5.9%) off, PBEsol's 0.20 eV (4.2%) and RPBE's 0.41 eV (8.7%), mostly too low, where our mark was 5%. Their changes between faces were 38 to 43% off, against a mark of 35%, though about 89% had the right sign.", "results": {"PBEsol": {"ballistic_conductance_along": {"[1-10]": {"in_quanta_of_2e2_over_h_per_nm_of_width": 10.4, "per_area_of_the_cross_section_per_fOhm_m2": 1.64, "the_bulk's_per_fOhm_m2": 1.9, "over_the_bulk's": 0.861, "quanta_with_the_chemical_potential_shifted_by_eV": {"-0.2": 10.2, "-0.1": 10.6, "+0.1": 10.8, "+0.2": 11.6}, "percent_in_the_up_spin": 33, "conductivity_over_the_bulk's_if_all_states_had_one_lifetime": 0.831}, "[001]": {"in_quanta_of_2e2_over_h_per_nm_of_width": 8.93, "per_area_of_the_cross_section_per_fOhm_m2": 1.41, "the_bulk's_per_fOhm_m2": 1.94, "over_the_bulk's": 0.729, "quanta_with_the_chemical_potential_shifted_by_eV": {"-0.2": 8.88, "-0.1": 8.52, "+0.1": 9.67, "+0.2": 9.59}, "percent_in_the_up_spin": 34, "conductivity_over_the_bulk's_if_all_states_had_one_lifetime": 0.699}}, "density_of_states_at_the_chemical_potential_per_eV_and_atom_of_the_conductor": 2.27, "the_bulk's_density_of_states": 1.67, "work_function_eV": 4.56, "excess_energy_eV_per_atom": 0.726, "excess_energy_per_nominal_surface_J_m2": 2.74, "moments_in_the_atoms'_spheres_muB": {"least": 0.66, "most": 0.74, "sum": 2.8}}, "r²SCAN": {"lengths_scaled_by": 1.0049, "ballistic_conductance_along": {"[1-10]": {"in_quanta_of_2e2_over_h_per_nm_of_width": 9.85, "per_area_of_the_cross_section_per_fOhm_m2": 1.55, "the_bulk's_per_fOhm_m2": 1.7, "over_the_bulk's": 0.915, "quanta_with_the_chemical_potential_shifted_by_eV": {"-0.2": 9.23, "-0.1": 9.49, "+0.1": 9.4, "+0.2": 9.24}, "percent_in_the_up_spin": 41, "conductivity_over_the_bulk's_if_all_states_had_one_lifetime": 0.992}, "[001]": {"in_quanta_of_2e2_over_h_per_nm_of_width": 8.39, "per_area_of_the_cross_section_per_fOhm_m2": 1.32, "the_bulk's_per_fOhm_m2": 1.68, "over_the_bulk's": 0.786, "quanta_with_the_chemical_potential_shifted_by_eV": {"-0.2": 7.19, "-0.1": 7.49, "+0.1": 8.54, "+0.2": 8.24}, "percent_in_the_up_spin": 42, "conductivity_over_the_bulk's_if_all_states_had_one_lifetime": 0.814}}, "density_of_states_at_the_chemical_potential_per_eV_and_atom_of_the_conductor": 0.972, "the_bulk's_density_of_states": 1.2, "work_function_eV": 4.21, "excess_energy_eV_per_atom": 0.678, "excess_energy_per_nominal_surface_J_m2": 2.54, "moments_in_the_atoms'_spheres_muB": {"least": 0.67, "most": 0.89, "sum": 3.12}}, "RPBE": {"lengths_scaled_by": 1.026, "ballistic_conductance_along": {"[1-10]": {"in_quanta_of_2e2_over_h_per_nm_of_width": 8.91, "per_area_of_the_cross_section_per_fOhm_m2": 1.37, "the_bulk's_per_fOhm_m2": 1.74, "over_the_bulk's": 0.788, "quanta_with_the_chemical_potential_shifted_by_eV": {"-0.2": 10.3, "-0.1": 9.91, "+0.1": 10.4, "+0.2": 11.4}, "percent_in_the_up_spin": 38, "conductivity_over_the_bulk's_if_all_states_had_one_lifetime": 0.858}, "[001]": {"in_quanta_of_2e2_over_h_per_nm_of_width": 8.09, "per_area_of_the_cross_section_per_fOhm_m2": 1.25, "the_bulk's_per_fOhm_m2": 1.76, "over_the_bulk's": 0.707, "quanta_with_the_chemical_potential_shifted_by_eV": {"-0.2": 8.73, "-0.1": 8.13, "+0.1": 9.19, "+0.2": 8.99}, "percent_in_the_up_spin": 36, "conductivity_over_the_bulk's_if_all_states_had_one_lifetime": 0.704}}, "density_of_states_at_the_chemical_potential_per_eV_and_atom_of_the_conductor": 1.98, "the_bulk's_density_of_states": 1.73, "work_function_eV": 4.23, "excess_energy_eV_per_atom": 0.566, "excess_energy_per_nominal_surface_J_m2": 2.03, "moments_in_the_atoms'_spheres_muB": {"least": 0.68, "most": 0.77, "sum": 2.9}}}, "agreement_on_the_conductance_per_area": {"[1-10]": {"range_across_methods_as_percent_of_their_mean": 17, "it_is": "below the bulk's in every method"}, "[001]": {"range_across_methods_as_percent_of_their_mean": 13, "it_is": "below the bulk's in every method"}}, "inside_the_film": {"about": "In PBEsol. The shares of the conductance along [1-10] weigh each state by its projections on the atoms' spheres, which favour d orbitals.", "layers": 4, "spacings_of_the_top_layers_in_the_bulk_and_here_A": [[1.224, 1.088], [1.224, 1.299], [1.224, 1.088]], "percent_of_the_conductance_by_layer_from_the_top": [["Ni", 26.2], ["Ni", 23.8], ["Ni", 23.8], ["Ni", 26.2]]}, "structure_in_PBEsol": {"repeat_A": [[2.4478, 0.0, 0.0], [0.0, 3.4617, 0.0]], "currents'_directions": {"[1-10]": [1.0, 0.0, 0.0], "[001]": [0.0, 1.0, 0.0]}, "atoms_A": [["Ni", 1.224, 1.731, 7.612], ["Ni", 0.0, 0.0, 8.701], ["Ni", 1.224, 1.731, 9.999], ["Ni", 0.0, 0.0, 11.088]], "their_moments_muB": [0.73, 0.64, 0.64, 0.73]}, "run_times": ["PBEsol relaxation of a bulk crystal, in VASP, 2 runs (1 atoms): 11 to 24 s each on 16 vCPUs (AMD EPYC, Intel Xeon).", "PBEsol bands of a bulk crystal, in VASP (1 atoms): 44 s on 16 vCPUs (AMD EPYC).", "r²SCAN relaxation of a bulk crystal, in VASP, 2 runs (1 atoms): 54 to 55 s each on 16 vCPUs (AMD EPYC, Intel Xeon).", "r²SCAN bands of a bulk crystal, in VASP (1 atoms): 229 s on 16 vCPUs (AMD EPYC).", "RPBE relaxation of a bulk crystal, in VASP, 2 runs (1 atoms): 16 to 18 s each on 16 vCPUs (AMD EPYC, Intel Xeon).", "RPBE bands of a bulk crystal, in VASP (1 atoms): 101 s on 16 vCPUs (AMD EPYC).", "PBEsol relaxation of a film, in VASP, 3 runs (4 atoms): 76 to 211 s each on 16 vCPUs (AMD EPYC, Intel Xeon).", "PBEsol single point of a film, in VASP, 3 runs (4 atoms): 76 to 142 s each on 16 vCPUs (AMD EPYC, Intel Xeon).", "PBEsol bands of a film, in VASP (4 atoms): 1,376 s on 16 vCPUs (Intel Xeon).", "PBEsol single point of a bulk crystal, in VASP (1 atoms): 209 s on 16 vCPUs (AMD EPYC).", "r²SCAN bands of a film, in VASP (4 atoms): 3,399 s on 16 vCPUs (AMD EPYC).", "r²SCAN single point of a film, in VASP (4 atoms): 492 s on 16 vCPUs (Intel Xeon).", "r²SCAN single point of a bulk crystal, in VASP (1 atoms): 310 s on 16 vCPUs (AMD EPYC).", "RPBE bands of a film, in VASP (4 atoms): 1,416 s on 16 vCPUs (AMD EPYC).", "RPBE single point of a film, in VASP (4 atoms): 230 s on 16 vCPUs (AMD EPYC).", "RPBE single point of a bulk crystal, in VASP (1 atoms): 166 s on 16 vCPUs (AMD EPYC)."]}